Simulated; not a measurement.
{"formula": "Mg4AgGa", "space_group": "C2/m", "property": "relaxed structure and formation energy", "method": {"name": "r²SCAN", "program": "dft", "known_error": "On alloys and other crystals with few anions or none in our tests, it missed measured formation enthalpies by 0.05 eV per atom and volumes by 1.5% on average. Its competing phases and elements may have used any of our builds. Put on one zero, their energies agreed within 0.13 meV per atom in nine of ten, but about one magnetic run in fifty ended in another state."}, "notes": ["The hull is built from a list of measured and predicted phases of these elements, in the same method. Most of those were relaxed by a learned potential and then loosely by DFT, which in a few left the potential's cell as it was.", "In our tests the cohesive energies of 22 transition metals missed by 0.4 eV per atom on average, and a compound carries its elements' errors in proportion.", "The states at the Fermi level are averaged over about 0.1 eV.", "A label such as Mg1 counts that element's sites, in the structure's order.", "The formation energy is relative to hcp Mg, fcc Ag and α-Ga.", "Our list of phases has no other structure of this formula, so none was compared."], "structure": {"cell": {"a": 11.788, "b": 3.24, "c": 6.461, "beta": 105.86}, "sites": [["Mg", "4i", 0.3477, 0, 0.6754], ["Mg", "4i", 0.3488, 0, 0.1732], ["Ag", "2a", 0, 0, 0], ["Ga", "2c", 0, 0, 0.5]], "relaxed_in": "r²SCAN", "before_relaxation": {"source": "a calculated one from the Alexandria database", "space_group": "C2/m", "cell": {"a": 11.077, "b": 3.528, "c": 6.466, "beta": 106.75}, "sites": [["Mg", "4i", 0.3461, 0, 0.6721], ["Mg", "4i", 0.3469, 0, 0.1739], ["Ag", "2a", 0, 0, 0], ["Ga", "2c", 0, 0, 0.5]]}}, "values": {"formation_energy_eV_per_atom": -0.108, "energy_above_hull_meV_per_atom": 50, "cohesive_energy_eV_per_atom": 2.2, "band_gap_eV": 0.0, "states_at_fermi_level_per_eV_per_atom": 0.32, "unenhanced_sommerfeld_coefficient_mJ_per_K2_per_mol_of_atoms": 0.76, "density_g_per_cm3": 3.84, "volume_Å3_per_atom": 19.78, "magnetic_order": "none", "dimensions_of_bonding": 3, "is_polar": false, "nearest_neighbours_Å": {"Mg–Ag": 2.85, "Mg–Ga": 2.86}, "neighbours": {"Mg1": "2 Ag at 2.86 Å, 2 Ga at 2.87 Å and 8 Mg at 3.19 to 3.25 Å", "Mg2": "2 Ag at 2.85 Å, 2 Ga at 2.86 Å and 8 Mg at 3.19 to 3.25 Å", "Ag": "8 Mg (4 at 2.85 and 4 at 2.86 Å), 2 Ga at 3.23 Å and 2 Ag at 3.24 Å [distorted cuboctahedron]", "Ga": "8 Mg (4 at 2.86 and 4 at 2.87 Å), 2 Ag at 3.23 Å and 2 Ga at 3.24 Å [distorted cuboctahedron]"}, "lowest_mixture_of_other_formulas": [{"formula": "Mg5Ga2", "space_group": "Ibam", "share_of_atoms": 0.583, "formation_energy_eV_per_atom": -0.142, "structure_is_from": "the Materials Project"}, {"formula": "Mg2Ag", "space_group": "Fd-3m", "share_of_atoms": 0.25, "formation_energy_eV_per_atom": -0.16, "structure_is_from": "Alexandria"}, {"formula": "MgAg", "space_group": "Pm-3m", "share_of_atoms": 0.167, "formation_energy_eV_per_atom": -0.211, "structure_is_from": "the Materials Project"}], "energy_above_that_mixture_meV_per_atom": 50}, "notes_on_the_results": {"notes": ["DFT reaches this structure both by itself and after a learned potential has taken the relaxation's first steps. No distortion of lower symmetry was looked for, except any that an order of spins or orbitals brings, so the crystal may be unstable against one.", "No moments survive from a start with parallel spins."]}, "run_times": {"relaxation_and_ground_state": ["The learned potential PET-MAD, first guess at the structure, which DFT may not use (6 atoms): 16 s on 4 vCPUs (AMD EPYC).", "r²SCAN single point, 8 runs (6 atoms): from 7 s (288 k-points, light settings) to 21 s (864 k-points) on 4 vCPUs, summing to 1.8 min.", "r²SCAN relaxation, 5 runs (6 atoms): from 8 s (400 k-points, 5 steps) to 21 s (392 k-points, 8 steps) on 16 vCPUs (AMD EPYC), summing to 74 s.", "r²SCAN relaxation, 2 runs (6 atoms): 10 s (135 k-points, 6 steps) and 19 s (120 k-points, 8 steps) on 4 vCPUs (AMD EPYC).", "r²SCAN single point with band energies (6 atoms, 432 k-points, bands at 501 k-points): 10 s on 16 vCPUs (AMD EPYC).", "Together these used 32 vCPU-minutes."]}}